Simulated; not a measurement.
{"formula": "Sc2Zn2Sn", "space_group": "P4/mbm", "property": "Mössbauer parameters", "of": {"nucleus": "119Sn"}, "method": {"name": "r²SCAN", "program": "dft", "known_error": "In our tests its isomer shifts missed 27 measured ones by 0.12 mm/s on average, and its splittings were typically a quarter off, and too large for tin(II)."}, "notes": ["The parameters are for atoms at rest. Velocities are for the γ ray of 23.87 keV. The splitting has the sign of eQVzz, for the excited level's tabulated quadrupole moment Q of −132 mb (Stone, IAEA, INDC(NDS)-0833, 2021).", "The isomer shift is against CaSnO₃ or SnO₂, from the density at the nucleus by a straight line that is fitted to the measured shifts of 27 sites. How well it ranks similar crystals hasn't been tested.", "Spin–orbit coupling is left out, which can move the gradients at and beside Sn. In our tests it moved some heavy elements' by next to nothing, and Bi's in Bi₂Se₃ by over half."], "values": {"sites": {"Sn": {"isomer_shift_mm_per_s": 1.6, "quadrupole_splitting_mm_per_s": 0.36, "Vzz_1e21_V_per_m2": -4.36, "asymmetry": 0, "Vzz_axis": "along c"}}}, "structure": {"cell": {"a": 6.817, "c": 4.192}, "sites": [["Sc", "4g", 0.168, 0.668, 0], ["Zn", "4h", 0.3751, 0.8751, 0.5], ["Sn", "2b", 0, 0, 0.5]], "relaxed_in": "r²SCAN", "starting_structure": "a calculated one from the Alexandria database"}, "ground_state": {"method": "r²SCAN", "program": "dft", "energy_above_hull_meV_per_atom": 39, "magnetic_order": "none"}, "notes_on_the_results": {"notes": ["By Löwdin's projections, Sn's valence shell holds 1.53 s and 3.73 p electrons, of which the p orbital along the axis of Vzz holds 1.25 electrons, and the two across it 1.24 each on average. These counts move charge from anions to cations, so they compare only between sites with like neighbours, and to about 0.03 electron. In our tests an imbalance of under 0.2 electron followed the gradient poorly. In a few test crystals an s electron was worth about +3.6 mm/s of shift, and a p electron −0.4."]}, "run_times": {"this_property": ["r²SCAN single point with electric field gradients, 2 runs (10 atoms): 16 s (980 k-points) and 25 s (2,000 k-points) on 16 vCPUs (Intel Xeon).", "r²SCAN single point (10 atoms, 432 k-points): 26 s on 4 vCPUs (Intel Xeon).", "Together these used 13 vCPU-minutes."]}}